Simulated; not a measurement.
{"formula": "AgCuSO4", "space_group": "I-4", "property": "spin–orbit splittings at the band edges", "method": {"name": "r²SCAN with spin–orbit coupling", "program": "dft", "known_error": "In our tests on 11 semiconductors with no atom heavier than tellurium, r²SCAN's split-off energies were typically 5% under the measured ones (in Carrier and Wei, arXiv:cond-mat/0403409), while its gaps are usually too narrow, and its spin splittings have had only one test against measurement (Sakano et al., arXiv:1205.3005)."}, "notes": ["The bands, and so the gap, were made self-consistent with spin–orbit coupling, with no atom moved.", "Coordinates of k are in the reciprocal axes of the conventional cell.", "The remaining notes are on the crystal's structure and ground state.", "r²SCAN binds monovalent Cu in oxides too weakly against divalent Cu and the metal, by about 0.1 eV for each Cu atom in our test against measurement. So it makes Cu₂O unstable against CuO and Cu, though the real one is stable.", "r²SCAN puts Cu's and Ag's filled d levels too high, so such a compound's gap is typically 0.8 to 1.5 eV too narrow, and can close."], "structure": {"cell": {"a": 5.738, "c": 5.666}, "sites": [["Ag", "2a", 0, 0, 0], ["Cu", "2b", 0, 0, 0.5], ["S", "2c", 0, 0.5, 0.25], ["O", "8g", 0.1252, 0.3265, 0.3989]], "relaxed_in": "r²SCAN", "starting_structure": "a calculated one from the Alexandria database"}, "values": {"r²SCAN_gap_without_the_coupling_eV": 0.51, "r²SCAN_gap_with_the_coupling_eV": 0.5, "valence_top_at": "zone-boundary point k = (1, 0, 0)", "conduction_bottom_at": "Γ", "valence_spin_splitting_meV": 0, "valence_spin_splitting_coefficient_α_eV_Å": "under 0.05", "conduction_spin_splitting_meV": 0, "conduction_spin_splitting_coefficient_α_eV_Å": "under 0.05"}, "ground_state": {"method": "r²SCAN", "program": "dft", "energy_above_hull_meV_per_atom": 104, "magnetic_order": "none"}, "notes_on_the_results": {"notes": ["Without the coupling, neither edge is a threefold level that lies clear of the other bands, so no split-off energy is given.", "Spins at the valence edge: the band's two branches lie within 1 meV of each other. Near the zone-boundary point k = (1, 0, 0) they have no splitting that is linear in k, or one with a coefficient under 0.05 eV Å. The fit gives about 0.015, which is too small to be resolved here.", "Spins at the conduction edge: the band's two branches lie within 1 meV of each other. Near Γ they have no splitting that is linear in k, or one with a coefficient under 0.05 eV Å. The fit gives about 0.019, which is too small to be resolved here."]}, "run_times": {"this_property": ["r²SCAN+SOC single point with band energies (7 atoms, 192 k-points, with a search for the band edges over many further k-points): 16 s on 16 vCPUs (AMD EPYC)."]}}